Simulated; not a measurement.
{"formula": "V2Mo3", "space_group": "R-3m", "property": "electric field gradients and quadrupole couplings", "method": {"name": "r²SCAN", "program": "dft", "known_error": "In our tests on 74 crystals, 83 quadrupole couplings of various elements lay typically 10% from the measured ones, and within 25% four times in five, though small ones can be far off."}, "notes": ["The gradients are for atoms at rest. Vzz is the tensor's principal value of largest size. A coupling is the size of eQVzz/h, for the isotope's tabulated quadrupole moment Q (Stone, IAEA, INDC(NDS)-0833, 2021). A site's number counts its element's sites in the structure's order."], "caution": "Some of these results are doubtful; see the notes after them.", "values": {"sites": {"V": {"Vzz_1e21_V_per_m2": 0.45, "asymmetry": 0.0, "Vzz_axis": "along c (along its bonds to Mo and V)", "isotope": "51V", "quadrupole_coupling_size_MHz": 0.568, "highest_NQR_line_MHz": 0.122}, "Mo1": {"Vzz_1e21_V_per_m2": -0.51, "asymmetry": 0.0, "isotope": "95Mo", "quadrupole_coupling_size_MHz": 0.273, "highest_NQR_line_MHz": 0.082}, "Mo2": {"Vzz_1e21_V_per_m2": -0.66, "asymmetry": 0.0, "isotope": "95Mo", "quadrupole_coupling_size_MHz": 0.35, "highest_NQR_line_MHz": 0.105}}}, "structure": {"cell": {"a": 4.337, "c": 13.447}, "sites": [["V", "6c", 0, 0, 0.3978], ["Mo", "3a", 0, 0, 0], ["Mo", "6c", 0, 0, 0.1994]], "relaxed_in": "r²SCAN", "starting_structure": "a calculated one from the Alexandria database"}, "ground_state": {"method": "r²SCAN", "program": "dft", "energy_above_hull_meV_per_atom": 0, "magnetic_order": "none"}, "notes_on_the_results": {"notes": ["At V, a coarser mesh of k-points changes the gradient by 9%.", "By Löwdin's projections, V's d orbitals hold 3.88 electrons, and dxy + dx²−y² − (dxz + dyz)/2 − dz² is +0.03, with z along the axis of Vzz. These counts move charge from anions to cations, so they compare only between sites with like neighbours, and to about 0.03 electron. A positive imbalance makes Vzz more positive, but uneven p orbitals, which aren't counted, often outweigh it.", "At Mo1 and Mo2, a coarser mesh of k-points may change the gradient by up to a quarter, or by 0.04 × 10²¹ V/m² where it is small."]}, "run_times": {"this_property": ["r²SCAN single point with electric field gradients (5 atoms, 5,600 k-points): 6 s on 16 vCPUs (AMD EPYC).", "r²SCAN single point with electric field gradients (5 atoms, 2,700 k-points): 13 s on 4 vCPUs (AMD EPYC).", "r²SCAN single point (5 atoms, 1,600 k-points): 12 s on 4 vCPUs (AMD EPYC).", "Together these used 3.3 vCPU-minutes."]}}